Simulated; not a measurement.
{"material": "amorphous SiO₂/largely crystalline HfO₂ with an oxide layer of 75% Ge and 25% Y", "family": "dipole layers between amorphous silica and largely crystalline hafnia", "design": {"dopant": "Ge", "codopant": "Y", "share": 25}, "added_cations_1e14_per_cm2": {"Ge": 5.44, "Y": 1.81}, "method": "Learned potentials made this structure. NEP89 quenched the two films, and PET-MAD relaxed them, and then, with every mass set to 25 u, melted the middle of the stack at 5000 K, held it at 3200 K for 4.5 ps, cooled it to 1400 K in 9 ps and then to 100 K, and relaxed it. r²SCAN at 500 eV (PAW, Γ point, dipole correction) then relaxed it for up to 12 steps, towards 0.12 eV/Å. Atoms tagged 0 stayed where the potentials put them, and those tagged 2 moved as one body. The undoped stacks' and crystalline oxides' values were calculated beforehand in the DFT code, with the same PAW files. A threshold shift is the vacuum step of a blank, which is the same stack with a layer of HfO₂, less this stack's.", "check_against_measurements": "This method missed its check: for six elements, differences between mean shifts were 0.32 V off, where 0.25 was allowed and predicting no change gives 0.44. That supports a large change's direction, and not its size. The other quantities are unchecked. No measured shift was compared for Ge. Measured with Y alone, in other stacks: −0.14 V for 0.1 nm of its oxide, and −0.22 V for 0.7 nm (Zheng et al., IEEE Transactions on Electron Devices, 2022).", "limits": "There is no silicon channel, gate metal or fixed charge, and the layer was put at the interface by hand. The potentials have no explicit long-range electrostatics. PET-MAD's energies favour large dipoles more than r²SCAN's do, so it probably exaggerates differences between layers. The slab's free faces can set its gap. The melt's height is fixed by an assumed volume for each oxide, which the added thickness mostly repeats.", "note": "This is one small glass. Its step scatters from glass to glass by 0.6 to 1.2 V, depending on the layer, so only the mean of many is a prediction. A state's shares are as the DFT code divides it among the atoms, and another division would give other shares.", "zero_of_the_shifts": "The blank only adds HfO₂ to HfO₂, which should shift nothing, yet its vacuum step lies 0.26 ± 0.05 V from that of the stack with no layer, for an unknown cause. So the zero of these shifts is unsure by about that much, and those from the blank were mostly more negative than the measured ones. This layer's mean shift is negative from the blank and positive from the stack with no layer, so the calculation doesn't show which way it moves a threshold.", "threshold_shift_of_all_cells_V": {"mean": -0.084, "standard_error": 0.071, "cells": 126, "mean_from_the_stack_with_no_layer": 0.177}, "r2SCAN": {"vacuum_step_hafnia_less_silica_eV": -1.293, "slab_gap_eV": 3.774, "highest_filled_state_shares": {"O": 0.95, "Si": 0.04, "Hf": 0.0, "Ge": 0.0, "Y": 0.0}, "lowest_empty_state_shares": {"O": 0.42, "Si": 0.0, "Hf": 0.57, "Ge": 0.01, "Y": 0.01}, "threshold_shift_V": -0.089, "largest_force_left_eV_per_angstrom": 0.076, "dopants": {"Ge": {"effective_coordination_number": 4.12, "oxygen_bond_angstrom": 1.769, "share_of_its_oxygens_on_Si": 0.29, "share_of_its_oxygens_on_Hf": 0.48}, "Y": {"effective_coordination_number": 4.88, "oxygen_bond_angstrom": 2.241, "share_of_its_oxygens_on_Si": 0.42, "share_of_its_oxygens_on_Hf": 0.42}}, "Si_O_Si_bridges": 45, "oxygens_on_one_Si": 7, "O_O_bonds": 0}, "structure_from_the_learned_potentials": {"cell_angstrom": [10.5, 10.5, 29.0], "elements": "O O O O O O O O Si O Si O O O Si O Si O O Si O Si O O Si Si Si O O O Si O O O Si O Si O O O Si O O O O O O O O Si Si Si Si O Si O O O O Si O O Si O Si O Si O O O Si Si Hf O O Hf Hf O O O O Hf O O O O O Hf O Hf O O O O Hf O O Hf O Hf O Hf O O O O O O Hf O O O O Hf Hf Hf O Hf O O Hf O O O Hf O Hf O O O Hf Hf O O Hf O Hf O O O Hf O Hf O O O O Ge Ge Ge Ge O O O O O O Ge O O O O Y O Y Ge O", "tags": "00101010110110110010100000011110010101010110100010100010111100111010101121212222121221211112112121121212221122221211212211212212212211211112121111111111111111111111111", "positions_angstrom": [[5.346, 7.885, 5.433], [6.791, 5.822, 5.834], [9.027, 1.005, 10.019], [0.037, 2.566, 6.649], [5.975, 6.538, 11.709], [3.437, 4.273, 8.068], [8.252, 5.123, 11.972], [1.665, 0.792, 5.681], [1.951, 8.89, 13.106], [6.777, 2.416, 9.685], [1.586, 2.216, 6.443], [7.172, 5.132, 9.665], [9.918, 9.075, 10.444], [2.336, 8.826, 7.18], [7.495, 0.985, 9.415], [1.901, 3.462, 10.095], [7.77, 0.373, 6.282], [4.191, 5.452, 5.81], [5.729, 3.98, 11.471], [1.474, 7.513, 7.656], [5.51, 1.445, 11.888], [8.383, 5.905, 6.103], [7.542, 0.557, 7.878], [5.347, 9.317, 7.63], [9.937, 8.491, 5.893], [5.214, 8.133, 8.744], [2.143, 9.734, 5.818], [0.315, 4.197, 12.148], [8.134, 10.255, 12.248], [4.267, 8.115, 10.084], [9.361, 10.426, 11.178], [5.153, 6.782, 7.829], [8.458, 3.424, 7.969], [2.768, 7.603, 13.6], [2.932, 2.97, 8.883], [2.198, 2.479, 12.601], [5.375, 6.476, 6.232], [5.691, 9.133, 12.173], [8.534, 5.994, 7.728], [1.702, 8.695, 11.534], [9.028, 3.075, 6.471], [6.435, 0.533, 13.911], [9.779, 4.802, 9.834], [8.937, 9.77, 5.983], [10.443, 6.719, 11.446], [9.098, 7.178, 5.357], [3.725, 9.862, 5.377], [1.899, 6.135, 6.876], [10.449, 0.54, 12.244], [8.52, 4.809, 8.839], [5.672, 7.994, 11.036], [2.922, 4.879, 6.637], [5.168, 9.394, 6.001], [10.449, 7.977, 7.348], [6.48, 0.084, 12.074], [0.84, 8.941, 5.114], [6.584, 8.018, 9.665], [3.466, 1.771, 14.869], [6.661, 10.485, 10.339], [1.885, 3.778, 11.682], [6.382, 10.398, 5.568], [2.355, 1.893, 7.83], [0.601, 7.964, 10.611], [4.179, 2.428, 9.773], [5.516, 2.547, 10.704], [8.192, 1.866, 5.774], [2.387, 1.381, 13.802], [2.261, 3.598, 5.846], [1.379, 7.403, 9.286], [8.988, 4.465, 5.619], [9.766, 5.257, 11.391], [6.768, 5.201, 11.226], [3.931, 2.366, 23.46], [0.814, 5.868, 18.701], [2.642, 4.119, 23.831], [7.919, 4.843, 16.041], [1.266, 4.118, 22.361], [0.144, 9.368, 22.064], [7.923, 5.861, 21.87], [7.918, 9.363, 21.869], [0.869, 1.339, 14.526], [3.928, 9.366, 23.461], [6.144, 3.997, 16.484], [5.397, 5.867, 22.063], [5.082, 7.616, 23.882], [6.831, 3.907, 20.157], [2.67, 9.366, 21.878], [4.919, 4.514, 17.865], [4.808, 6.95, 17.103], [0.14, 3.917, 18.591], [6.819, 0.731, 19.964], [7.888, 7.615, 23.822], [6.492, 9.118, 18.352], [4.621, 5.749, 14.468], [1.265, 7.619, 22.362], [9.156, 7.453, 19.563], [2.637, 0.616, 23.832], [2.935, 9.502, 19.615], [1.487, 9.562, 18.218], [3.934, 5.866, 23.459], [9.475, 9.515, 18.167], [6.517, 4.117, 22.356], [4.088, 0.651, 19.989], [10.328, 7.619, 23.886], [5.084, 4.116, 23.883], [2.64, 7.619, 23.834], [9.292, 5.174, 14.695], [1.554, 4.067, 20.244], [9.176, 9.366, 23.453], [2.674, 5.87, 21.877], [0.146, 2.368, 22.065], [5.392, 9.368, 22.066], [3.995, 4.393, 19.794], [9.178, 2.367, 23.454], [5.466, 0.657, 18.376], [0.188, 0.643, 18.745], [5.08, 0.617, 23.885], [3.039, 2.476, 19.761], [7.886, 0.619, 23.818], [10.327, 0.617, 23.882], [0.311, 7.884, 18.365], [9.401, 2.237, 18.232], [7.889, 4.119, 23.831], [6.738, 7.625, 20.265], [6.51, 0.618, 22.353], [7.92, 2.375, 21.87], [8.104, 9.284, 19.702], [0.149, 5.869, 22.069], [10.331, 4.115, 23.884], [1.551, 0.564, 20.272], [1.263, 0.618, 22.36], [9.178, 5.865, 23.456], [1.506, 2.299, 18.429], [8.775, 5.048, 17.87], [6.512, 7.618, 22.352], [4.016, 7.634, 19.508], [2.585, 5.867, 19.742], [1.555, 7.781, 20.129], [9.312, 0.554, 20.198], [2.672, 2.364, 21.879], [8.017, 5.675, 19.723], [5.394, 2.368, 22.065], [8.187, 2.386, 19.883], [9.358, 4.088, 20.17], [7.093, 6.554, 15.561], [8.954, 0.081, 15.101], [0.568, 9.019, 13.981], [7.551, 1.192, 15.136], [5.605, 7.571, 18.667], [3.101, 5.901, 13.659], [10.236, 0.052, 13.949], [5.089, 8.566, 14.857], [4.556, 2.496, 18.251], [6.457, 0.901, 16.526], [2.833, 5.032, 12.141], [0.571, 4.173, 16.587], [2.762, 10.31, 13.38], [1.603, 5.604, 16.461], [6.284, 5.881, 18.644], [1.004, 7.222, 16.566], [2.975, 5.197, 17.546], [8.341, 2.761, 15.107], [0.001, 3.606, 14.498], [4.066, 10.016, 17.663], [4.66, 0.006, 15.337], [5.444, 7.027, 15.437], [1.914, 5.151, 14.731]]}, "structure_after_r2SCAN": {"cell_angstrom": [10.5, 10.5, 29.0], "elements": "O O O O O O O O Si O Si O O O Si O Si O O Si O Si O O Si Si Si O O O Si O O O Si O Si O O O Si O O O O O O O O Si Si Si Si O Si O O O O Si O O Si O Si O Si O O O Si Si Hf O O Hf Hf O O O O Hf O O O O O Hf O Hf O O O O Hf O O Hf O Hf O Hf O O O O O O Hf O O O O Hf Hf Hf O Hf O O Hf O O O Hf O Hf O O O Hf Hf O O Hf O Hf O O O Hf O Hf O O O O Ge Ge Ge Ge O O O O O O Ge O O O O Y O Y Ge O", "tags": "00101010110110110010100000011110010101010110100010100010111100111010101121212222121221211112112121121212221122221211212211212212212211211112121111111111111111111111111", "positions_angstrom": [[5.346, 7.885, 5.433], [6.791, 5.822, 5.834], [9.022, 0.848, 10.038], [0.037, 2.566, 6.649], [5.992, 6.491, 11.714], [3.437, 4.273, 8.068], [8.293, 5.073, 11.967], [1.665, 0.792, 5.681], [2.057, 8.582, 13.047], [6.839, 2.381, 9.738], [1.586, 2.216, 6.443], [7.178, 5.125, 9.672], [9.918, 8.899, 10.447], [2.336, 8.826, 7.18], [7.496, 0.931, 9.424], [1.835, 3.261, 10.068], [7.77, 0.373, 6.282], [4.191, 5.452, 5.81], [5.791, 3.934, 11.505], [1.474, 7.513, 7.656], [5.51, 1.4, 11.883], [8.383, 5.905, 6.103], [7.542, 0.557, 7.878], [5.347, 9.317, 7.63], [9.937, 8.491, 5.893], [5.214, 8.133, 8.744], [2.143, 9.734, 5.818], [0.322, 4.012, 12.08], [8.055, 10.045, 12.155], [4.244, 8.039, 10.059], [9.328, 10.235, 11.173], [5.153, 6.782, 7.829], [8.458, 3.424, 7.969], [2.874, 7.266, 13.442], [2.932, 2.97, 8.883], [2.088, 2.221, 12.631], [5.375, 6.476, 6.232], [5.57, 9.088, 12.122], [8.534, 5.994, 7.728], [1.762, 8.569, 11.478], [9.028, 3.075, 6.471], [6.436, 0.32, 13.829], [9.791, 4.777, 9.817], [8.937, 9.77, 5.983], [10.554, 6.578, 11.487], [9.098, 7.178, 5.357], [3.725, 9.862, 5.377], [1.899, 6.135, 6.876], [10.394, 0.303, 12.29], [8.52, 4.809, 8.839], [5.628, 7.919, 11.025], [2.922, 4.879, 6.637], [5.168, 9.394, 6.001], [10.449, 7.977, 7.348], [6.43, -0.007, 12.02], [0.84, 8.941, 5.114], [6.573, 8.003, 9.677], [3.573, 1.463, 14.804], [6.575, 10.451, 10.284], [1.873, 3.528, 11.654], [6.382, 10.398, 5.568], [2.355, 1.893, 7.83], [0.633, 7.829, 10.606], [4.209, 2.473, 9.776], [5.545, 2.523, 10.717], [8.192, 1.866, 5.774], [2.45, 1.077, 13.793], [2.261, 3.598, 5.846], [1.384, 7.311, 9.263], [8.988, 4.465, 5.619], [9.812, 5.152, 11.393], [6.804, 5.162, 11.24], [4.08, 1.658, 23.239], [0.968, 5.176, 18.476], [2.791, 3.411, 23.609], [8.006, 4.353, 15.854], [1.414, 3.409, 22.139], [0.292, 8.66, 21.843], [8.072, 5.153, 21.649], [8.066, 8.654, 21.648], [0.967, 0.92, 14.565], [4.076, 8.658, 23.24], [6.257, 3.394, 16.217], [5.545, 5.158, 21.841], [5.23, 6.908, 23.66], [6.955, 3.208, 19.922], [2.818, 8.658, 21.657], [5.03, 3.802, 17.623], [4.888, 6.448, 16.91], [0.279, 3.225, 18.354], [6.954, 0.026, 19.803], [8.036, 6.906, 23.601], [6.588, 8.464, 18.19], [4.745, 5.381, 14.291], [1.413, 6.91, 22.141], [9.275, 6.757, 19.379], [2.785, -0.092, 23.611], [3.049, 8.819, 19.393], [1.589, 8.867, 18.006], [4.082, 5.158, 23.237], [9.573, 8.824, 17.97], [6.665, 3.409, 22.134], [4.213, -0.038, 19.817], [10.477, 6.91, 23.664], [5.232, 3.408, 23.662], [2.788, 6.911, 23.612], [9.406, 4.737, 14.57], [1.687, 3.366, 20.017], [9.325, 8.658, 23.232], [2.822, 5.162, 21.656], [0.294, 1.66, 21.843], [5.541, 8.66, 21.844], [4.123, 3.711, 19.569], [9.327, 1.659, 23.233], [5.58, -0.037, 18.236], [0.308, -0.05, 18.522], [5.228, -0.091, 23.664], [3.164, 1.792, 19.542], [8.035, -0.09, 23.597], [10.475, -0.091, 23.661], [0.411, 7.196, 18.178], [9.53, 1.552, 18.002], [8.038, 3.411, 23.61], [6.865, 6.906, 20.038], [6.658, -0.09, 22.132], [8.069, 1.667, 21.649], [8.225, 8.601, 19.494], [0.297, 5.161, 21.848], [10.479, 3.407, 23.663], [1.678, -0.132, 20.045], [1.412, -0.091, 22.139], [9.326, 5.157, 23.235], [1.641, 1.604, 18.202], [8.921, 4.41, 17.661], [6.661, 6.91, 22.131], [4.137, 6.949, 19.341], [2.726, 5.181, 19.532], [1.676, 7.091, 19.913], [9.448, -0.123, 19.979], [2.82, 1.656, 21.657], [8.126, 4.99, 19.495], [5.542, 1.66, 21.844], [8.324, 1.698, 19.66], [9.483, 3.393, 19.928], [7.212, 6.102, 15.455], [8.976, -0.394, 15.005], [0.68, 8.66, 13.927], [7.624, 0.78, 15.056], [5.714, 6.893, 18.474], [3.212, 5.557, 13.534], [10.326, -0.327, 13.948], [5.288, 8.176, 14.722], [4.687, 1.81, 18.05], [6.586, 0.369, 16.442], [2.915, 4.719, 12.011], [0.738, 3.536, 16.358], [2.853, 10.005, 13.363], [1.736, 4.993, 16.286], [6.396, 5.196, 18.381], [1.102, 6.594, 16.386], [3.133, 4.558, 17.322], [8.478, 2.303, 14.953], [0.06, 3.142, 14.28], [4.15, 9.394, 17.475], [4.715, -0.406, 15.181], [5.581, 6.618, 15.293], [2.035, 4.709, 14.536]]}, "run_times": ["melt and quench of 2 cells with the learned potential PET-MAD, 64 runs (167 atoms): 2,322 to 6,673 s each on 4 vCPUs (AMD EPYC, Intel Xeon).", "r²SCAN relaxation, 127 runs (167 atoms): 107 to 737 s each on 16 vCPUs (AMD EPYC, Intel Xeon).", "HSE06 single point, 4 runs (167 atoms): 471 to 529 s each on 16 vCPUs (AMD EPYC)."]}